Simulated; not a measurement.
{"formula": "EuBe3O4", "space_group": "P-62c", "property": "a calculation that gave no result", "of": {"calculation": "magnetocrystalline anisotropy", "settings": {"functional": "r2SCAN", "self-consistent": true}}, "method": {"name": "magnetocrystalline anisotropy, for the crystal as relaxed in r²SCAN", "program": "dft"}, "notes": ["The remaining notes are on the crystal's structure and ground state.", "r²SCAN can make the volume of a compound of divalent Eu 5% too small.", "r²SCAN puts europium's filled 4f states too high, so the real gap may be much wider than r²SCAN's.", "r²SCAN can choose the wrong magnetic order, or give one to a crystal that really has none."], "caution": "The crystal's structure or ground state is in some doubt; see the notes after the results.", "structure": {"cell": {"a": 4.574, "c": 8.908}, "sites": [["Eu", "2c", "1/3", "2/3", 0.25], ["Be", "2a", 0, 0, 0], ["Be", "4f", "1/3", "2/3", 0.571], ["O", "2d", "2/3", "1/3", 0.25], ["O", "6g", 0.3355, 0, 0]], "relaxed_in": "r²SCAN", "starting_structure": "a calculated one, made by putting other elements into a structure from the Materials Project or the Crystallography Open Database and relaxing it with the learned potential PET-OMat"}, "ground_state": {"method": "r²SCAN", "program": "dft", "energy_above_hull_meV_per_atom": 25, "magnetic_order": "ferromagnetic", "kind_of_order_is_decided_in_this_method": false}, "notes_on_the_results": {"notes": ["The anisotropy is not settled, since the spins' response to spin–orbit coupling comes out unstable. An unstable response may be the method's fault, or the calculated collinear order may be no minimum.", "The remaining notes are on the crystal's structure and ground state.", "The magnetic order is undecided, since the lowest states are too close to rank with confidence.", "The gap depends on the order: in r²SCAN and on the same k-points, another state, with opposed spins and no net moment, has a gap that is 0.07 eV wider."]}, "run_times": {"this_calculation": ["r²SCAN single point with force-theorem magnetic anisotropy, stopped by an error, 3 runs (16 atoms, 108 k-points, spin-polarised): 29 to 45 s each on 16 vCPUs (Intel Xeon), summing to 1.8 min."]}}